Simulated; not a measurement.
{"material": "amorphous Ge₃₆As₂₀Se₄₄", "family": "selector and phase-change alloys", "design": {"base": "Se", "second": "As", "second_percent": 20, "third": "Ge", "third_percent": 36, "fourth": null, "fourth_percent": 0}, "nominal_atomic_percent": {"As": 20.0, "Ge": 36.0, "Se": 44.0}, "method": "One cell of this glass, which learned potentials quenched from the melt and DFT then relaxed. One cell's values scatter about the glass's. The melts were cooled under a load, which was chosen to bring six trial glasses near their measured densities. So fast a quench leaves more disorder than a real glass has, and the composition may really crystallise or unmix. VASP then calculated the cells in r²SCAN+rVV10 at one k-point, without spin. A cell counts as relaxed if no force is over 0.15 eV/Å. A learned potential proposes how the ions follow a strain or a field, and directions in which it slides are pinned. That can leave one cell's modulus a fifth too high. The moduli are Voigt's averages, an upper bound. Neighbours are counted within 0.4 Å of the sum of their covalent radii but not across four-membered rings, and their means are over the atoms. The mean bond length averages each kind of bond's median. The formation energy is from the elements' crystals and molecules, whose runs had their own cutoff and k-meshes, with no correction. The electrons' responses are plain r²SCAN's. The spectrum is of independent electrons on a finer mesh, with the empty bands raised by HSE06's shift. Tauc's line is fitted where α is 100,000 to 400,000 per cm. The index is at 1550 nm, from that spectrum alone. The index leaves out the defects' absorption, below the Tauc gap or under 0.25 eV in r²SCAN. A nearly gapless cell's index can be a fifth from the others'.", "check_against_measurements": {"summary": "Against measurements on chalcogenide films and glasses, this method's mean error, and its root-mean-square error in a change, were: density 3% low and 4% (32 cases, and 1 with no value); Young's modulus 14% low and 20% (32 cases); index 7% high and 11% (18 cases); dielectric constant κ 4% high and 24% (8 cases, and 2 with no value); Tauc gap 22% low and 29% (27 cases). Over amorphous materials of all sorts, they were 1% high and 2% for 50 bond lengths, and 1% high and 13% for 53 coordination numbers. Between like materials the Tauc gap did no better than predicting no change. There were too few cases to judge dielectric constant κ. No formation energy or thermal conductivity was compared.", "properties": {"density": {"bar": "met", "least_change_taken_as_resolved": "10%"}, "Young's modulus": {"bar": "missed, with an error in a change of 20%, against a bar of 13% and 44% for predicting no change", "least_change_taken_as_resolved": "22%"}, "refractive index": {"bar": "missed, with an error in a change of 11%, against a bar of 3.5% and 22% for predicting no change", "least_change_taken_as_resolved": "13%"}, "mean bond length": {"bar": "missed, with an error in a change of 2.7% among films, against a bar of 2% and 22% for predicting no change", "least_change_taken_as_resolved": "4%"}, "mean coordination number": {"bar": "missed, with an error in a change of 13% (15% among films), against a bar of 10% and 69% for predicting no change", "least_change_taken_as_resolved": "17%"}}, "failed": {"Tauc gap, between like materials": "an error in a change of 29%, against a bar of 9% and 24% for predicting no change"}}, "atoms_in_the_cell": {"As": 20, "Ge": 36, "Se": 44}, "density_g_per_cm3": 4.548, "youngs_modulus_gpa": 26.32, "mean_coordination": 2.94, "mean_bond_length_angstrom": 2.442, "formation_energy_ev_per_atom": -0.081, "bulk_modulus_gpa": 19.47, "shear_modulus_gpa": 10.324, "failures": [], "structure_from_the_learned_potential": {"cubic_cell_side_angstrom": 13.911, "positions_angstrom": {"As": [[13.143, 1.119, 0.261], [2.464, 7.157, 2.758], [13.48, 1.997, 5.743], [1.276, 10.975, 3.935], [12.182, 11.955, 5.768], [1.511, 0.477, 13.598], [2.925, 0.554, 3.216], [0.83, 13.376, 3.984], [4.048, 9.042, 2.842], [0.578, 8.389, 1.829], [11.259, 12.051, 9.768], [4.983, 13.74, 13.071], [2.627, 10.861, 1.895], [1.599, 4.264, 8.436], [6.873, 12.107, 13.15], [2.339, 7.935, 6.563], [4.585, 4.982, 5.748], [4.302, 12.699, 2.195], [0.131, 0.587, 7.701], [3.482, 12.298, 11.706]], "Ge": [[11.833, 13.397, 7.741], [6.865, 8.907, 1.145], [4.564, 0.887, 8.845], [11.154, 5.395, 3.127], [12.289, 13.035, 13.083], [6.691, 10.833, 4.849], [2.284, 2.056, 1.429], [2.891, 5.728, 0.691], [1.037, 8.361, 10.565], [7.321, 3.651, 3.257], [10.95, 3.069, 8.036], [7.265, 3.568, 9.102], [0.216, 2.387, 9.417], [0.552, 4.917, 0.757], [8.927, 7.493, 5.194], [5.113, 11.467, 10.039], [9.736, 7.017, 13.725], [13.015, 13.425, 2.13], [12.826, 6.598, 1.456], [8.015, 3.477, 0.869], [1.769, 2.964, 6.286], [1.101, 5.308, 10.98], [6.691, 4.587, 12.88], [1.577, 1.772, 11.507], [1.937, 8.979, 13.695], [7.664, 5.457, 6.031], [7.953, 9.139, 3.464], [9.937, 10.972, 5.363], [5.51, 1.24, 11.168], [9.796, 0.807, 0.954], [3.782, 3.347, 9.184], [6.889, 7.932, 12.006], [3.358, 9.791, 5.137], [5.236, 2.571, 5.84], [2.374, 9.241, 8.652], [13.338, 10.304, 7.214]], "Se": [[12.853, 11.391, 0.835], [10.367, 3.094, 0.586], [1.458, 11.344, 7.926], [3.699, 3.08, 11.615], [9.07, 9.241, 6.8], [6.819, 1.809, 7.537], [5.458, 9.595, 6.453], [8.597, 5.898, 11.898], [9.955, 13.314, 12.956], [6.117, 1.681, 3.861], [5.911, 5.6, 3.832], [4.793, 12.283, 4.488], [4.514, 9.186, 9.738], [9.226, 4.761, 8.424], [8.179, 12.546, 5.627], [3.37, 1.126, 6.391], [13.166, 12.958, 10.888], [7.447, 1.055, 0.994], [0.4, 3.182, 2.39], [5.873, 6.887, 0.214], [9.916, 10.386, 3.03], [5.362, 10.292, 13.692], [0.02, 8.185, 6.234], [11.974, 7.342, 13.244], [2.508, 13.801, 10.093], [9.102, 3.89, 4.8], [11.2, 7.244, 4.726], [4.073, 3.614, 1.176], [5.482, 5.113, 9.22], [2.538, 6.995, 12.112], [9.079, 6.207, 1.905], [13.299, 6.756, 10.069], [0.409, 10.003, 12.124], [8.72, 9.187, 13.394], [5.096, 12.561, 7.953], [10.845, 0.097, 2.999], [12.43, 4.082, 6.493], [13.864, 3.881, 12.611], [11.958, 3.033, 10.18], [7.337, 11.645, 10.834], [11.96, 9.858, 9.12], [10.051, 1.005, 7.268], [7.643, 2.409, 11.205], [2.572, 4.336, 4.555]]}}, "structure_relaxed_by_dft": {"cubic_cell_side_angstrom": 14.045, "positions_angstrom": {"As": [[13.295, 1.173, 0.347], [2.513, 7.189, 2.684], [13.642, 1.939, 5.825], [1.206, 10.987, 3.929], [12.292, 12.131, 5.858], [1.514, 0.56, 13.727], [2.83, 0.415, 3.298], [0.717, 13.402, 4.027], [4.015, 9.103, 2.76], [0.58, 8.479, 1.856], [11.443, 12.208, 9.91], [5.07, 13.86, 13.157], [2.546, 10.965, 1.888], [1.616, 4.236, 8.51], [6.992, 12.272, 13.207], [2.38, 8.103, 6.629], [4.566, 5.03, 5.795], [4.249, 12.779, 2.181], [0.123, 0.592, 7.861], [3.527, 12.464, 11.785]], "Ge": [[11.959, 13.545, 7.87], [7.027, 8.997, 1.227], [4.482, 0.877, 8.972], [11.335, 5.367, 3.131], [12.446, 13.248, 13.214], [6.814, 10.889, 4.869], [2.309, 2.025, 1.527], [3.061, 5.735, 0.575], [1.031, 8.483, 10.63], [7.37, 3.649, 3.331], [11.065, 3.07, 8.138], [7.336, 3.5, 9.121], [0.239, 2.401, 9.557], [0.681, 4.98, 0.812], [9.036, 7.549, 5.241], [5.117, 11.597, 10.1], [9.866, 7.033, 13.887], [13.104, 13.533, 2.154], [13.003, 6.634, 1.465], [7.998, 3.522, 0.924], [1.805, 2.971, 6.339], [1.062, 5.389, 10.919], [6.66, 4.815, 13.154], [1.433, 2.103, 11.81], [2.034, 9.044, 13.838], [7.691, 5.542, 6.044], [8.136, 9.215, 3.518], [10.076, 11.05, 5.467], [5.542, 1.266, 11.239], [9.869, 0.849, 0.907], [3.777, 3.333, 9.338], [6.984, 8.137, 12.222], [3.414, 9.931, 5.103], [5.28, 2.605, 5.913], [2.35, 9.388, 8.716], [13.517, 10.479, 7.267]], "Se": [[12.937, 11.544, 0.797], [10.354, 3.166, 0.579], [1.484, 11.525, 8.016], [3.705, 3.152, 11.767], [9.298, 9.278, 6.898], [6.885, 1.779, 7.55], [5.517, 9.654, 6.455], [8.619, 5.995, 12.079], [10.107, 13.555, 12.995], [6.106, 1.701, 3.917], [5.968, 5.634, 3.894], [4.88, 12.3, 4.44], [4.505, 9.33, 9.81], [9.316, 4.728, 8.51], [8.283, 12.611, 5.684], [3.437, 1.118, 6.446], [13.375, 13.089, 11.034], [7.515, 1.054, 0.994], [0.427, 3.19, 2.42], [5.863, 7.037, 0.274], [10.143, 10.447, 3.147], [5.533, 10.482, 13.982], [0.032, 8.347, 6.302], [12.105, 7.25, 13.342], [2.533, 14.004, 10.235], [9.139, 3.908, 4.876], [11.307, 7.178, 4.812], [4.095, 3.541, 1.207], [5.519, 5.033, 9.21], [2.579, 7.058, 11.909], [9.232, 6.217, 1.94], [13.437, 6.896, 10.0], [0.377, 10.015, 12.287], [8.899, 9.257, 13.619], [5.132, 12.749, 8.05], [10.906, 0.144, 2.958], [12.53, 4.02, 6.522], [13.99, 4.004, 12.753], [12.12, 3.133, 10.266], [7.358, 11.676, 10.911], [12.133, 10.039, 9.193], [10.121, 0.995, 7.485], [7.658, 2.418, 11.251], [2.584, 4.351, 4.573]]}}, "run_times": ["melt and quench on a learned NEP in LAMMPS, and an anneal on PET-MAD-S 1.6, 6 runs (100 atoms): 1,177 to 1,330 s each on 4 vCPUs (AMD EPYC).", "r²SCAN+rVV10 relaxation in VASP, 6 runs (100 atoms): 606 to 2,487 s each on 16 vCPUs (AMD EPYC, Intel Xeon).", "r²SCAN response to a field in VASP, 4 runs (100 atoms): 1,177 to 3,883 s each on 16 vCPUs (AMD EPYC, Intel Xeon).", "r²SCAN+rVV10 force constants in VASP, 4 runs (100 atoms): 424 to 867 s each on 16 vCPUs (AMD EPYC, Intel Xeon).", "r²SCAN+rVV10 elastic constants in VASP, 6 runs (100 atoms): 800 to 2,831 s each on 16 vCPUs (AMD EPYC, Intel Xeon).", "HSE06 levels in VASP, 4 runs (100 atoms): 157 to 226 s each on 16 vCPUs (AMD EPYC, Intel Xeon).", "r²SCAN optical spectrum in VASP, 4 runs (100 atoms): 407 to 798 s each on 16 vCPUs (AMD EPYC, Intel Xeon)."]}